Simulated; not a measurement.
{"material": "amorphous Si₈₆B₁₄ oxide", "family": "silicate glasses and oxynitrides", "design": {"base": "Si", "second": "B", "second_percent": 14, "third": null, "third_percent": 0, "fourth": null, "fourth_percent": 0, "nitrogen": 0}, "nominal_atomic_percent": {"B": 4.78, "O": 65.87, "Si": 29.35}, "method": "The learned potential PET-MAD-S 1.6 cooled 6 melts of about 99 atoms (starting temperature 4400 to 4500 K) at 120 K/ps, with its pressure corrected to DFT's, to 45% of their starting temperature, and then to 300 K in a few ps. r²SCAN+rVV10 then relaxed each glass's atoms and volume at 0 K. Springs kept the hot anions from pairing. So fast a quench leaves more disorder than a real glass has, and the composition may really crystallise or unmix. VASP then calculated the cells in r²SCAN+rVV10 at one k-point, without spin. A cell counts as relaxed if no force is over 0.15 eV/Å. A learned potential proposes how the ions follow a strain or a field, and directions in which it slides are pinned. That can leave one cell's modulus a fifth too high. The moduli are Voigt's averages, an upper bound. Neighbours are counted within 1.32 times the cation's usual distance to its three nearest anions, and their means are over the cations. The mean bond length averages each kind of bond's median. The formation energy is from the elements' crystals and molecules, whose runs had their own cutoff and k-meshes, with no correction. The electrons' responses are plain r²SCAN's. The spectrum is of independent electrons on a finer mesh, with the empty bands raised by HSE06's shift. Tauc's line is fitted where α is 30,000 to 200,000 per cm, and no gap is given where it ends well below the cells' lowest transitions. The index is at 633 nm, from ε∞ in a finite field, with that spectrum's dispersion.", "check_against_measurements": {"summary": "Against measurements on dense films and bulk glasses of oxides and oxynitrides, this method's mean error, and its root-mean-square error in a change, were: density 1% low and 5% (45 cases); Young's modulus 18% low and 21% (29 cases); index 1% high and 3% (34 cases); dielectric constant κ 3% low and 37% (76 cases); Tauc gap 13% low and 23% (31 cases, and 1 with no value). Over amorphous materials of all sorts, they were 1% high and 2% for 50 bond lengths, and 1% high and 13% for 53 coordination numbers. No formation energy or thermal conductivity was compared.", "properties": {"density": {"bar": "met", "least_change_taken_as_resolved": "12%"}, "Young's modulus": {"bar": "missed, with an error in a change of 21% (23% among films), against a bar of 11% and 64% for predicting no change", "least_change_taken_as_resolved": "26%"}, "refractive index": {"bar": "missed, with an error in a change of 4.1% among films, against a bar of 3.5% and 19% for predicting no change", "least_change_taken_as_resolved": "7%"}, "dielectric constant κ": {"bar": "missed, with an error in a change of 37% (45% among films), against a bar of 15% and 90% for predicting no change", "least_change_taken_as_resolved": "57%"}, "Tauc gap": {"bar": "missed, with an error in a change of 23%, against a bar of 9% and 39% for predicting no change", "least_change_taken_as_resolved": "26%"}, "mean bond length": {"bar": "missed, with an error in a change of 2.7% among films, against a bar of 2% and 22% for predicting no change", "least_change_taken_as_resolved": "4%"}, "mean coordination number": {"bar": "missed, with an error in a change of 13% (15% among films), against a bar of 10% and 69% for predicting no change", "least_change_taken_as_resolved": "17%"}}}, "density_g_per_cm3": {"mean": 2.174, "standard_error": 0.024, "cells": 6}, "youngs_modulus_gpa": {"mean": 59.01, "standard_error": 2.143, "cells": 6}, "refractive_index": {"mean": 1.46, "standard_error": 0.006, "cells": 4}, "static_dielectric_constant": {"mean": 3.673, "standard_error": 0.061, "cells": 4}, "tauc_gap_ev": {"mean": 8.401, "standard_error": 0.078, "cells": 4}, "mean_coordination": {"mean": 3.862, "standard_error": 0.011, "cells": 6}, "mean_bond_length_angstrom": {"mean": 1.594, "standard_error": 0.003, "cells": 6}, "formation_energy_ev_per_atom": {"mean": -2.917, "standard_error": 0.005, "cells": 6}, "reuss_lower_bound_on_youngs_modulus_gpa": 50.495, "neighbours": {"B": {"O": {"number": 3.0, "median_distance_angstrom": 1.371}}, "O": {"B": {"number": 0.214, "median_distance_angstrom": 1.371}, "Si": {"number": 1.786, "median_distance_angstrom": 1.62}}, "Si": {"O": {"number": 4.0, "median_distance_angstrom": 1.62}}}, "spectrum": {"note": "Near and below the gap it includes the defect states that so fast a quench leaves.", "photon_energy_ev": [7.4, 7.9, 8.4, 8.9, 9.4, 9.9, 10.4, 10.9, 11.4], "epsilon_2": [0.001, 0.01, 0.043, 0.12, 0.384, 0.862, 1.114, 1.433, 1.761]}, "notes_on_the_results": {"remarks": ["HSE06's highest filled and lowest empty levels at Γ, which may be a defect's, lie 7.32, 7.45, 7.35, 7.33 eV apart in the cells. It puts the six levels on each side of the gap 1.15 eV further apart, on average, than r²SCAN does.", "Tauc's line is fitted to the cells' mean r²SCAN spectrum of independent electrons, raised by that much, where α is 30,000 to 200,000 cm⁻¹. α first reaches 10,000 cm⁻¹ at 8.35 eV and 100,000 cm⁻¹ at 9.40 eV.", "The cells' own indices are 1.463, 1.471, 1.464, 1.443, and those cells' mean density is 2.181 g/cm³."]}, "run_times": ["melt and quench on the learned potential PET-MAD-S 1.6 (with VASP's single points, to correct its pressure), 4 runs (97 to 100 atoms): 2,689 to 5,242 s each on 4 vCPUs (AMD EPYC, Intel Xeon).", "r²SCAN+rVV10 relaxation in VASP, 6 runs (97 to 102 atoms): 244 to 503 s each on 16 vCPUs (AMD EPYC).", "r²SCAN response to a field in VASP, 4 runs (97 to 102 atoms): 822 to 2,490 s each on 16 vCPUs (AMD EPYC).", "r²SCAN+rVV10 force constants in VASP, 4 runs (97 to 102 atoms): 440 to 667 s each on 16 vCPUs (AMD EPYC).", "r²SCAN+rVV10 elastic constants in VASP, 6 runs (97 to 102 atoms): 660 to 1,147 s each on 16 vCPUs (AMD EPYC, Intel Xeon).", "HSE06 levels in VASP, 4 runs (97 to 102 atoms): 103 to 166 s each on 16 vCPUs (AMD EPYC).", "r²SCAN optical spectrum in VASP, 4 runs (97 to 102 atoms): 359 to 606 s each on 16 vCPUs (AMD EPYC, Intel Xeon).", "melt and quench on the learned potential PET-MAD-S 1.6, 2 runs (102 atoms): 3,012 to 3,127 s each on 4 vCPUs (Intel Xeon).", "r²SCAN response to a field in VASP (again, by damped steps, as the Born charges had missed their sum rule), 3 runs (97 to 102 atoms): 1,709 to 2,538 s each on 16 vCPUs (AMD EPYC)."]}